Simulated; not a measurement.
{"formula": "PdF3", "space_group": "R-3c", "property": "magnetic ordering temperature, exchange couplings and magnons", "method": {"name": "r²SCAN linear response, with a classical Monte Carlo", "program": "The DFT code and UppASD 6.0.2"}, "notes": ["These values belong to the calculated collinear order, which may well not be the real one, and another order would have others.", "The spins are turned slightly, with all the electrons free to relax, and the energy is mapped on E = −Σ J e·e over pairs of unit vectors, so a positive J favours parallel spins.", "The Curie–Weiss temperature is much rougher than an ordering temperature, and can have the wrong sign where couplings compete.", "A coupling's neighbours are the number of such pairs that an atom of its first site has, on average.", "The remaining notes are on the crystal's structure and ground state.", "A real form can lie above another if it is made at high pressure or temperature. DFT can also misrank two forms, as r²SCAN puts rutile above anatase, and hcp Co above bcc.", "Without a U, r²SCAN can turn an insulating oxide or halide with moments into a metal.", "r²SCAN can give a metal moments that are too large, or that the real one lacks, and can choose the wrong order."], "caution": "Some of these results are doubtful; see the notes after them.", "values": {"curie_temperature_K": 326, "mean_field_temperature_K": 492, "curie_weiss_temperature_K": 492, "model_keeps_the_order": true, "magnon_bandwidth_meV": 623, "spin_wave_stiffness_meV_Å2": 466, "exchange_stiffness_pJ_per_m": 3.6, "mean_spins_with_what_they_induce_μB": {"Pd": 1.0}, "chief_couplings": [{"pair": "Pd–Pd", "distance_Å": 3.74, "neighbours": 6, "J_meV": 25.4}, {"pair": "Pd–Pd", "distance_Å": 5.03, "neighbours": 6, "J_meV": -2.4}, {"pair": "Pd–Pd", "distance_Å": 5.53, "neighbours": 6, "J_meV": -1.7}]}, "measured": ["Measured on Pd2F6 (R-3): Curie temperature 10 K.", "Measured on Pd2F6 (LiSbF6 type, R-3): Curie-Weiss temperature 13 K."], "structure": {"cell": {"a": 5.032, "c": 14.111}, "sites": [["Pd", "6b", 0, 0, 0], ["F", "18e", 0.3508, 0, 0.25]], "relaxed_in": "r²SCAN", "starting_structure": "a calculated one from the Materials Project"}, "ground_state": {"method": "r²SCAN", "program": "dft", "energy_above_hull_meV_per_atom": 20, "magnetic_order": "ferromagnetic"}, "notes_on_the_results": {"notes": ["An oxide or a halide without a gap is often a false metal, whose couplings can be far from the real crystal's.", "In this calculation it is a metal.", "All of one atom's couplings add up to: Pd +127 meV. The model fades them out between 12 and 24 Å, and each sum is of the faded ones, though the chief couplings are given whole.", "In the model this order is stable against every small turn, so no spiral, canting or other order lies lower.", "Moments this small change their size as they turn, which the model leaves out, so the temperatures may be wrong by a factor of two or more.", "The magnons are from linear spin-wave theory without anisotropy. Their stiffness is the geometric mean of three principal values that run from 400 to 620 meV Å². The higher magnons would be broadened by the electrons' spin flips. The model holds these small moments at a fixed size, so its magnons may be far off.", "The response is on a k-mesh of 1,024 points, with a smearing of 0.1 eV.", "A metal's distant couplings converge slowly. In our test on 142 metals of up to 16 atoms, by the force theorem, a k-mesh 1.5 times as fine, with the couplings faded out by 36 Å, changed the mean-field temperature by a median 1%. It changed those stiffnesses and magnon speeds that we would give as values by a median 3%, and one in ten by over 14%, and it reversed the order's stability against small turns in 9 of the metals.", "The remaining notes are on the crystal's structure and ground state.", "The crystal lies 20 meV per atom above another structure of this formula, one from our own calculations in space group R-3.", "The Pd ions lie on a symmetry axis and, by a rough count from the net moment, may have their d level partly filled, and no run started from a Jahn–Teller distortion that alternates from ion to ion. So r²SCAN could have missed a gap that needs such a distortion, or an order of the orbitals or charges."]}, "run_times": {"this_property": ["r²SCAN single point (8 atoms, 162 k-points, spin-polarised, light settings): 22 s on 4 vCPUs (Intel Xeon).", "r²SCAN single point with exchange couplings (8 atoms, 1,024 k-points, spin-polarised): 10 min on 4 vCPUs (Intel Xeon).", "UppASD, classical Heisenberg Monte Carlo temperature scan with the model's ground state and spin waves (2 spins and 1,116 couplings per cell, supercells of some thousands of spins): 4.5 min on 2 vCPUs (AMD EPYC).", "Together these used 52 vCPU-minutes."]}}